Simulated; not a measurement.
{"formula": "PtAlSi", "space_group": "F-43m", "property": "surface energy and work function", "of": {"face": "(1 1 1)", "terminations": ["Al, with Pt at 0.84 Å beneath it as cut", "Si, with Pt at 0.84 Å beneath it as cut"]}, "method": {"name": "r²SCAN on a slab", "program": "dft", "known_error": "In our r²SCAN tests, work functions were 0.2 eV too low on average and up to 0.7 (37 faces of 16 crystals), and five elements' mean surface energies within 21% of measurement; compounds' are untested."}, "notes": ["The surface stress is rough: in our test on one face of a metal, it went from 0.8 to 1.9 N/m with the mesh and the thickness.", "The slab's two sides differ, so its energy and stress are their means, and any pair of numbers is in the order of the terminations.", "The slab is bare and stoichiometric. A learned potential (PET-OMat) chose its cut and starting positions, from which r²SCAN relaxed it, with its middle held. A reconstruction may have been missed, and no other thickness was tried.", "The values leave out spin–orbit coupling."], "structure": {"cell": {"a": 5.799}, "sites": [["Pt", "4a", 0, 0, 0], ["Al", "4c", 0.25, 0.25, 0.25], ["Si", "4d", 0.75, 0.75, 0.75]], "relaxed_in": "r²SCAN", "starting_structure": "a calculated one from the Alexandria database", "slab": {"atoms": 15, "thickness_A": 16.7, "surface_cell": {"a": 4.1, "b": 4.1, "gamma": 120.0}}}, "values": {"mean_surface_energy_J_per_m2": 1.28, "work_function_eV": [4.31, 5.27], "mean_tensile_surface_stress_averaged_over_directions_N_per_m": 0.1, "outer_atoms_move_out_from_slab_middle_A": [{"Al": -0.2}, {"Si": -0.17}]}, "ground_state": {"method": "r²SCAN", "program": "dft", "energy_above_hull_meV_per_atom": 0, "magnetic_order": "none"}, "notes_on_the_results": {"notes": ["The cut breaks 6.9 Pt–Al (2.51 Å) and 6.9 Pt–Si (2.51 Å) bonds per nm², besides 20.6 Al–Si (2.90 Å) contacts, for the two new faces together."]}, "run_times": {"this_property": ["The learned potential PET-OMat, first guess at the structure, which DFT may not use (3 atoms): 13 s on 4 vCPUs (AMD EPYC).", "The learned potential PET-OMat, screening and relaxations of candidate slabs, 3 runs (at most 112 atoms): from 31 s (1 face) to 94 s (7 faces) on 16 vCPUs (AMD EPYC), summing to 2.6 min.", "r²SCAN relaxation in a fixed cell (15 atoms, 81 k-points, cell with vacuum, 5 steps): 31 s on 4 vCPUs (Intel Xeon).", "r²SCAN relaxation in a fixed cell (24 atoms, 63 k-points, cell with vacuum, 4 steps): 4 s on one H100 GPU.", "r²SCAN relaxation in a fixed cell, 3 runs (cell with vacuum): from 17 s (15 atoms, 81 k-points, 5 steps) to 52 s (48 atoms, 36 k-points, 6 steps) on 16 vCPUs, summing to 1.9 min.", "r²SCAN single point, 6 runs: from 33 s (3 atoms, 4,508 k-points) to 2.8 min (24 atoms, 140 k-points, cell with vacuum) on 4 vCPUs, summing to 6.7 min.", "r²SCAN single point, 4 runs: from 22 s (15 atoms, 196 k-points, cell with vacuum) to 55 s (30 atoms, 100 k-points, cell with vacuum) on 16 vCPUs, summing to 2.7 min.", "Together these used 2.4 vCPU-hours and 4 s of an H100.", "These runs were for 5 cuts of its faces together."]}}